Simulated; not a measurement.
{"formula": "Sc3Fe2Sn4", "space_group": "C2/m", "property": "Mössbauer parameters", "of": {"nucleus": "119Sn"}, "method": {"name": "r²SCAN", "program": "dft", "known_error": "In our tests its isomer shifts missed 27 measured ones by 0.12 mm/s on average, and its splittings were typically a quarter off, and too large for tin(II)."}, "notes": ["The parameters are for atoms at rest. Velocities are for the γ ray of 23.87 keV. The splitting has the sign of eQVzz, for the excited level's tabulated quadrupole moment Q of −132 mb (Stone, IAEA, INDC(NDS)-0833, 2021). A site's number counts its element's sites in the structure's order.", "The hyperfine field rests on the calculated magnetic order, leaves out its orbital and dipolar parts, and isn't given as a value. At Sb in Pd₂MnSb it was 15% too large (Phys. Rev. C 13, OSTI 7362589).", "The isomer shift is against CaSnO₃ or SnO₂, from the density at the nucleus by a straight line that is fitted to the measured shifts of 27 sites. How well it ranks similar crystals hasn't been tested.", "Spin–orbit coupling is left out, which can move the gradients at and beside Sn. In our tests it moved some heavy elements' by next to nothing, and Bi's in Bi₂Se₃ by over half.", "The gradients are those of the magnetic state, whose order, uneven filling of the orbitals or slight distortion can give a site a gradient or an asymmetry that the structure's symmetry forbids.", "The remaining notes are on the crystal's structure and ground state.", "r²SCAN puts the magnetic metals Cr, Fe and Co too low in energy beside many of their compounds, so one that has been made can seem unstable, most of all where that element is among its competing phases.", "r²SCAN can give a metal moments that are too large, or that the real one lacks, and can choose the wrong order."], "caution": "The crystal's structure or ground state is in some doubt; see the notes after the results.", "structure": {"cell": {"a": 11.69, "b": 4.138, "c": 8.246, "beta": 106.64}, "sites": [["Sc", "2a", 0, 0, 0], ["Sc", "4i", 0.3714, 0, 0.3134], ["Fe", "4i", 0.2872, 0, 0.5869], ["Sn", "4i", 0.069, 0, 0.3745], ["Sn", "4i", 0.3033, 0, 0.9164]], "relaxed_in": "r²SCAN", "starting_structure": "a guess, made by putting other elements into a structure that a learned potential had relaxed, and scaling its cell"}, "values": {"sites": {"Sn1": {"isomer_shift_mm_per_s": 1.79, "quadrupole_splitting_mm_per_s": -1.4, "Vzz_1e21_V_per_m2": 16.8, "asymmetry": 0.16, "Vzz_axis": "at 68° to its shortest bond (to Fe)", "contact_hyperfine_field_T": null}, "Sn2": {"isomer_shift_mm_per_s": 1.95, "quadrupole_splitting_mm_per_s": 1.62, "Vzz_1e21_V_per_m2": -18.5, "asymmetry": 0.57, "Vzz_axis": "at 38° to its shortest bond (to Fe)", "contact_hyperfine_field_T": null}}, "mean_isomer_shift_mm_per_s": 1.87}, "ground_state": {"method": "r²SCAN", "program": "dft", "energy_above_hull_meV_per_atom": 102, "magnetic_order": "antiferromagnetic"}, "notes_on_the_results": {"notes": ["At Sn1 the calculation gives a contact hyperfine field of size 5.2 T.", "At Sn2 the calculation gives a contact hyperfine field of size 7.9 T.", "By Löwdin's projections, Sn1's valence shell holds 1.45 s and 3.28 p electrons, of which the p orbital along the axis of Vzz holds 0.94 electrons, and the two across it 1.17 each on average; Sn2's valence shell holds 1.47 s and 3.12 p electrons, of which the p orbital along the axis of Vzz holds 1.24 electrons, and the two across it 0.94 each on average. These counts move charge from anions to cations, so they compare only between sites with like neighbours, and to about 0.03 electron. In our tests such counts followed large changes of a gradient, but not always those of about 10%. In a few test crystals an s electron was worth about +3.6 mm/s of shift, and a p electron −0.4.", "The remaining notes are on the crystal's structure and ground state.", "The crystal's relaxation moved far from the starting structure."]}, "run_times": {"this_property": ["r²SCAN single point with electric field gradients, 2 runs (18 atoms, spin-polarised): 50 s (240 k-points) and 2.1 min (520 k-points) on 16 vCPUs (AMD EPYC).", "r²SCAN single point (18 atoms, 240 k-points, spin-polarised): 72 s on 16 vCPUs (AMD EPYC).", "Together these used 66 vCPU-minutes."]}}